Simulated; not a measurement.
{"series": "On α-AlF₃(01-12) with one added AlF₃ unit, a reagent hands one H to one Al atom, and leaves with one of the surface's halogen atoms", "what_changes": "the reagent", "about": "These values are gathered from the members' own records, and the series may have further members that aren't given here. A pair of members is compared in the methods that have both. The methods disagree on it if two put it in opposite orders, each by more than any stated margin, and it's otherwise too close to tell if one is within that margin. Signs are counted likewise. A percentage is null where the mean size is within the margin. Agreement between methods doesn't show that they're right.", "quantities": [{"quantity": "the adsorption energy, in eV", "methods_and_checks": ["A model of a step in thermal atomic layer etching. Materials and reagents are varied systematically, so this pair needn't be a known or workable etch. A star marks what is bound to the surface. Each gas is the one written molecule, though some would condense or form dimers, as those of Al and Ga do strongly. Plane-wave PAW DFT on slabs in the DFT code, with no zero-point terms. A learned potential proposed the structures, r²SCAN+rVV10 converged them, and any other method is a single point on those. This sort missed our check against the temperatures at which chlorosilanes begin to exchange Cl for F on fluoride powders, which tests only an order. Over 14 cases, the path's highest point over the free reagent in r²SCAN+rVV10 put 16 of 22 like pairs (73%) in the measured order, where the mark was 75% and chance gives 50%. No other reagent or sort of surface was tested. Si(CH₃)₄, which doesn't react, lay above SiCl₄ on 5 of the 5 fluorides that have both values, where the mark was 5 of 6. No single step's measured barrier was found. RPBE has no dispersion term, so can put a state that dispersion binds, as it does a large adsorbed molecule, far too high. The methods' agreement is therefore also counted without it. A search with twice the effort and another seed led DFT to a highest saddle or a product over 0.1 eV lower in 8 of 28 repeated cases (by up to 1.19 eV), and to another sort of outcome in 3. On bare oxides alone, it found a lower one in 4 of 7. "], "members": [{"member": "AlH(CH₃)₂", "note": "F* + AlH(CH₃)₂ → H* + AlF(CH₃)₂. The gas is bound as an adduct, by its Al to the surface's F. Its own record lists a doubt.", "r²SCAN+rVV10": -2.5, "HSE06-D3(BJ)": -2.42, "rev-vdW-DF2": -2.23, "RPBE": -1.46, "ωB97M-V": -2.39}, {"member": "SiHCl(CH₃)₂", "note": "F* + SiHCl(CH₃)₂ → H* + SiFCl(CH₃)₂. Its own record lists a doubt.", "r²SCAN+rVV10": -1.08, "HSE06-D3(BJ)": -1.03, "rev-vdW-DF2": -0.91, "RPBE": 0.04, "ωB97M-V": -1.07}], "agreement": {"margin": 0.03, "all methods but RPBE": {"on_each_member's_sign": {"agree": 2, "disagree": 0}, "on_each_pair's_order": {"agree": 1, "disagree": 0}}, "all methods": {"on_each_member's_sign": {"agree": 1, "disagree": 1}, "on_each_pair's_order": {"agree": 1, "disagree": 0}}, "HSE06-D3(BJ) against r²SCAN+rVV10": {"on_each_member's_sign": {"agree": 2, "disagree": 0}, "on_each_pair's_order": {"agree": 1, "disagree": 0}, "mean_difference": 0.065, "mean_absolute_difference_as_percent_of_the_mean_size": 3.6, "mean_absolute_difference_in_changes_between_members_as_percent_of_their_mean_size": 2.1}, "rev-vdW-DF2 against r²SCAN+rVV10": {"on_each_member's_sign": {"agree": 2, "disagree": 0}, "on_each_pair's_order": {"agree": 1, "disagree": 0}, "mean_difference": 0.22, "mean_absolute_difference_as_percent_of_the_mean_size": 12.3, "mean_absolute_difference_in_changes_between_members_as_percent_of_their_mean_size": 7.0}, "ωB97M-V against r²SCAN+rVV10": {"on_each_member's_sign": {"agree": 2, "disagree": 0}, "on_each_pair's_order": {"agree": 1, "disagree": 0}, "mean_difference": 0.06, "mean_absolute_difference_as_percent_of_the_mean_size": 3.4, "mean_absolute_difference_in_changes_between_members_as_percent_of_their_mean_size": 7.0}, "RPBE against r²SCAN+rVV10": {"on_each_member's_sign": {"agree": 1, "disagree": 1}, "on_each_pair's_order": {"agree": 1, "disagree": 0}, "mean_difference": 1.08, "mean_absolute_difference_as_percent_of_the_mean_size": 60.3, "mean_absolute_difference_in_changes_between_members_as_percent_of_their_mean_size": 5.6}}}, {"quantity": "the reaction energy, in eV", "methods_and_checks": ["A model of a step in thermal atomic layer etching. Materials and reagents are varied systematically, so this pair needn't be a known or workable etch. A star marks what is bound to the surface. Each gas is the one written molecule, though some would condense or form dimers, as those of Al and Ga do strongly. Plane-wave PAW DFT on slabs in the DFT code, with no zero-point terms. A learned potential proposed the structures, r²SCAN+rVV10 converged them, and any other method is a single point on those. This sort missed our check against the temperatures at which chlorosilanes begin to exchange Cl for F on fluoride powders, which tests only an order. Over 14 cases, the path's highest point over the free reagent in r²SCAN+rVV10 put 16 of 22 like pairs (73%) in the measured order, where the mark was 75% and chance gives 50%. No other reagent or sort of surface was tested. Si(CH₃)₄, which doesn't react, lay above SiCl₄ on 5 of the 5 fluorides that have both values, where the mark was 5 of 6. No single step's measured barrier was found. RPBE has no dispersion term, so can put a state that dispersion binds, as it does a large adsorbed molecule, far too high. The methods' agreement is therefore also counted without it. A search with twice the effort and another seed led DFT to a highest saddle or a product over 0.1 eV lower in 8 of 28 repeated cases (by up to 1.19 eV), and to another sort of outcome in 3. On bare oxides alone, it found a lower one in 4 of 7. "], "members": [{"member": "AlH(CH₃)₂", "note": "F* + AlH(CH₃)₂ → H* + AlF(CH₃)₂. Its own record lists a doubt.", "r²SCAN+rVV10": -0.2, "HSE06-D3(BJ)": -0.22, "rev-vdW-DF2": -0.28, "RPBE": -0.29, "ωB97M-V": -0.24}, {"member": "SiHCl(CH₃)₂", "note": "F* + SiHCl(CH₃)₂ → H* + SiFCl(CH₃)₂. Its own record lists a doubt.", "r²SCAN+rVV10": 0.28, "HSE06-D3(BJ)": 0.28, "rev-vdW-DF2": 0.23, "RPBE": 0.26, "ωB97M-V": 0.24}], "agreement": {"margin": 0.03, "all methods but RPBE": {"on_each_member's_sign": {"agree": 2, "disagree": 0}, "on_each_pair's_order": {"agree": 1, "disagree": 0}}, "all methods": {"on_each_member's_sign": {"agree": 2, "disagree": 0}, "on_each_pair's_order": {"agree": 1, "disagree": 0}}, "HSE06-D3(BJ) against r²SCAN+rVV10": {"on_each_member's_sign": {"agree": 2, "disagree": 0}, "on_each_pair's_order": {"agree": 1, "disagree": 0}, "mean_difference": -0.01, "mean_absolute_difference_as_percent_of_the_mean_size": 4.2, "mean_absolute_difference_in_changes_between_members_as_percent_of_their_mean_size": 4.2}, "rev-vdW-DF2 against r²SCAN+rVV10": {"on_each_member's_sign": {"agree": 2, "disagree": 0}, "on_each_pair's_order": {"agree": 1, "disagree": 0}, "mean_difference": -0.065, "mean_absolute_difference_as_percent_of_the_mean_size": 27.1, "mean_absolute_difference_in_changes_between_members_as_percent_of_their_mean_size": 6.2}, "ωB97M-V against r²SCAN+rVV10": {"on_each_member's_sign": {"agree": 2, "disagree": 0}, "on_each_pair's_order": {"agree": 1, "disagree": 0}, "mean_difference": -0.04, "mean_absolute_difference_as_percent_of_the_mean_size": 16.7, "mean_absolute_difference_in_changes_between_members_as_percent_of_their_mean_size": 0.0}, "RPBE against r²SCAN+rVV10": {"on_each_member's_sign": {"agree": 2, "disagree": 0}, "on_each_pair's_order": {"agree": 1, "disagree": 0}, "mean_difference": -0.055, "mean_absolute_difference_as_percent_of_the_mean_size": 22.9, "mean_absolute_difference_in_changes_between_members_as_percent_of_their_mean_size": 14.6}}}]}